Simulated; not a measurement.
{"formula": "PbCdMnF6", "space_group": "P-31c", "property": "relaxed structure and formation energy", "method": {"name": "r²SCAN+U (U = 1.7 eV on Mn)", "program": "dft", "known_error": "On oxides and halides with a U in our tests, it missed measured formation enthalpies by 0.03 eV per atom and volumes by 1% on average. Its competing phases and elements may have used any of our builds. Put on one zero, their energies agreed within 0.13 meV per atom in nine of ten, but about one magnetic run in fifty ended in another state."}, "notes": ["A learned potential took the relaxation's first steps, and DFT finished it. No distortion of lower symmetry was looked for, except any that an order of spins or orbitals brings, so the crystal may be unstable against one.", "The values with spin–orbit coupling rest on a further run, with no atom moved and the spins started along c. All the others leave it out. In our tests on four compounds of Pb, formation energies lay 0.12 eV per atom below measured enthalpies on average without the coupling, and 0.03 below with it.", "The hull is built from a list of measured and predicted phases of these elements, in the same method. Most of those were relaxed by a learned potential and then loosely by DFT, which in a few left the potential's cell as it was.", "The energies of the metals with a U, and of O₂, F₂ and Cl₂, each have a shift that is fitted to measured formation enthalpies.", "In our tests on fluorides of Cr and Co, the method favoured the metal's higher valence by about 0.2 eV per metal atom, which bears on the energy above the hull.", "The formation energy is relative to fcc Pb, hcp Cd, Mn's fitted energy and F₂'s fitted energy.", "Our list of phases has no other structure of this formula, so none was compared.", "In our tests on five chlorides and bromides, the gap in r²SCAN with a U was up to 1.5 eV too narrow. We have tested no fluoride, whose gap may be several eV too narrow.", "With spin–orbit coupling a gap in r²SCAN+U is usually too narrow, so it needn't be nearer the real one than the gap without.", "r²SCAN+U can choose the wrong magnetic order, or give one to a crystal that really has none."], "caution": "Some of these results are doubtful; see the notes after them.", "structure": {"cell": {"a": 5.743, "c": 10.176}, "sites": [["Pb", "2b", 0, 0, 0], ["Cd", "2c", "1/3", "2/3", 0.25], ["Mn", "2d", "2/3", "1/3", 0.25], ["F", "12i", 0.0146, 0.3611, 0.6385]], "relaxed_in": "r²SCAN+U (U = 1.7 eV on Mn)", "before_relaxation": {"source": "a calculated one from the Alexandria database", "space_group": "P-31c", "cell": {"a": 5.821, "c": 10.315}, "sites": [["Pb", "2b", 0, 0, 0], ["Cd", "2c", "1/3", "2/3", 0.25], ["Mn", "2d", "2/3", "1/3", 0.25], ["F", "12i", 0.0157, 0.3601, 0.6384]]}}, "values": {"formation_energy_eV_per_atom": -2.632, "energy_above_hull_meV_per_atom": 46, "band_gap_eV": 2.89, "gap_is_direct": false, "least_direct_gap_eV": 3.16, "density_g_per_cm3": 5.58, "volume_Å3_per_atom": 16.15, "magnetic_order": "ferromagnetic", "kind_of_order_is_decided_in_this_method": false, "net_moment_μB_per_formula_unit": 5.0, "formation_energy_with_spin_orbit_eV_per_atom": -2.588, "band_gap_with_spin_orbit_eV": 2.7, "dimensions_of_bonding": 3, "is_polar": false, "nearest_neighbours_Å": {"Mn–F": 2.12, "Cd–F": 2.23, "Pb–F": 2.47}, "neighbours": {"Pb": "6 F at 2.47 Å [PbF₆ octahedron]", "Cd": "6 F at 2.23 Å [CdF₆ octahedron, angles 78 to 96°]", "Mn": "6 F at 2.12 Å [MnF₆ octahedron, angles 83 to 94°]", "F": "1 Mn at 2.12 Å, 1 Cd at 2.23 Å and 1 Pb at 2.47 Å"}, "shortest_distances_of_other_pairs_Å": {"Cd–Mn": 3.32}, "lowest_mixture_of_other_formulas": [{"formula": "CdF2", "space_group": "Fm-3m", "share_of_atoms": 0.333, "formation_energy_eV_per_atom": -2.509, "structure_is_from": "the Materials Project"}, {"formula": "MnF2", "space_group": "P4_2/mnm", "share_of_atoms": 0.333, "formation_energy_eV_per_atom": -2.953, "structure_is_from": "the Materials Project"}, {"formula": "PbF2", "space_group": "Fm-3m", "share_of_atoms": 0.333, "formation_energy_eV_per_atom": -2.571, "structure_is_from": "the Materials Project"}], "energy_above_that_mixture_meV_per_atom": 46}, "notes_on_the_results": {"notes": ["The lowest orders that were compared lie within 1 meV per magnetic atom of each other, so in this method the crystal would order only below about 10 K, if at all, unless other pairs of spins couple more strongly.", "Through its 6 F, Pb shares corners with 6 Cd and 6 Mn. Through its 6 F, Cd shares edges with 3 Mn, and corners with 6 Pb. Through its 6 F, Mn shares edges with 3 Cd, and corners with 6 Pb.", "The magnetic order is undecided, since the lowest states are too close to rank with confidence.", "The gap depends on the order: in r²SCAN+U and on the same k-points, another state, with opposed spins and no net moment, has a gap that is 0.20 eV wider.", "Occupations of the d shells' natural orbitals, out of 1 for each spin, with U = 1.7 eV on Mn: Mn, majority 1.00 × 3, 0.99 × 2 and minority 0.07 × 2, 0.02 × 3.", "The band gap is indirect, from a point near k = (0.66, −0.32, 0.35) to Γ. Both edges of the gap belong to the majority spin. The least direct gap within one spin lies at Γ. Here k is in the reciprocal axes of the conventional cell."]}, "run_times": {"relaxation_and_ground_state": ["The learned potential PET-OMat, first guess at the structure, which DFT may not use (18 atoms): 11 s on 4 vCPUs (AMD EPYC).", "r²SCAN+U single point, 3 runs (18 atoms, spin-polarised): from 15 s (32 k-points, light settings) to 27 s (48 k-points) on 4 vCPUs (Intel Xeon), summing to 59 s.", "r²SCAN+U single point, 6 runs (spin-polarised): from 8 s (36 atoms, 16 k-points, light settings) to 29 s (18 atoms, 196 k-points) on 16 vCPUs (Intel Xeon), summing to 1.7 min.", "r²SCAN+U relaxation (18 atoms, 48 k-points, spin-polarised, 7 steps): 21 s on 16 vCPUs (Intel Xeon).", "r²SCAN+U single point with band energies, 3 runs (18 atoms, 196 k-points, spin-polarised): from 25 s (bands at 12 k-points) to 30 s (bands at 15 k-points) on 16 vCPUs (Intel Xeon), summing to 85 s.", "r²SCAN+U single point with band energies (18 atoms, 32 k-points, bands at 12 k-points, spin-polarised): 29 s on 4 vCPUs (Intel Xeon).", "r²SCAN+U+SOC single point with band energies, 2 runs (18 atoms, 32 k-points): 20 s (with a search for the band edges over many further k-points) and 23 s (bands at 12 k-points) on 16 vCPUs (Intel Xeon).", "Together these used 73 vCPU-minutes."]}}